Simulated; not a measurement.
{"formula": "CuInTe2", "space_group": "I-42d", "property": "the gap in a hybrid made for molecules, with unscreened exchange at long range", "method": {"name": "a long-range corrected hybrid, starting from the crystal as relaxed in r²SCAN+rVV10", "program": "dft", "settings": {"hybrid": "CAM-B3LYP"}, "run_in": "CAM-B3LYP", "as_run": ["The DFT code calculated the crystal as relaxed in r²SCAN+rVV10, with no atom moved, in CAM-B3LYP, which has 19% exact exchange at short range and 65% at long range, with parameters fitted to molecules."], "in_general": "CAM-B3LYP (Yanai et al., 2004) and LC-ωPBE (Vydrov and Scuseria, 2006) lack a crystal's screening. Spin–orbit coupling and zero-point motion are left out. Allowing for those, in our tests CAM-B3LYP's gaps were 1 to 3 eV too wide in semiconductors and main-group oxides, and LC-ωPBE's 4 to 5, reaching 5 and 7 with partly filled d shells. CAM-B3LYP was within about 1 eV in alkali halides and alkaline-earth fluorides. The DFT code gives the levels and the moments. Our own scripts find the band edges, taking levels between the k-mesh's points from a like hybrid of shorter range.", "caveats": ["Spin–orbit coupling, which is left out, may narrow this gap. In our tests on 257 tellurides, pooled over methods from PBE and r²SCAN to hybrids and G₀W₀, it took 0.2 eV off the gap in the median, and up to 0.6."]}, "notes": ["The DFT code calculated the crystal as relaxed in r²SCAN+rVV10, with no atom moved, in CAM-B3LYP, which has 19% exact exchange at short range and 65% at long range, with parameters fitted to molecules."], "structure": {"cell": {"a": 6.199, "c": 12.415}, "sites": [["Cu", "4a", 0, 0, 0], ["In", "4b", 0, 0, 0.5], ["Te", "8d", 0.2156, 0.25, 0.125]], "relaxed_in": "r²SCAN+rVV10", "starting_structure": "a measured one from the Crystallography Open Database"}, "values": {"band_gap_by_CAM-B3LYP_in_eV": 3.28}, "notes_on_the_results": {"notes": ["Band gap (CAM-B3LYP): 3.28 eV, direct, at Γ. Spin–orbit coupling, which is left out, may narrow this gap. In our tests on 257 tellurides, pooled over methods from PBE and r²SCAN to hybrids and G₀W₀, it took 0.2 eV off the gap in the median, and up to 0.6. r²SCAN+rVV10's own gap is 0.46 eV, and direct."]}, "run_times": {"this_calculation": ["CAM-B3LYP single point (8 atoms, 75 k-points): 58 s on 16 vCPUs (AMD EPYC).", "The DFT code, double-range-separated hybrid single point with band energies (8 atoms, 75 k-points, bands at 1 k-point): 2.3 min on 16 vCPUs (Intel Xeon).", "Together these used 52 vCPU-minutes."]}}